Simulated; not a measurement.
{"formula": "Cu3Mg2SbO6", "space_group": "R-3c", "property": "elastic stiffness", "method": {"name": "r²SCAN, from the stresses under strains of about 1% with the atoms relaxed, at 0 K", "program": "dft", "known_error": "In our tests of r²SCAN on semiconductors and insulators without moments, the bulk modulus was typically 6% from the measured one (167 crystals), and the shear modulus 4%, mostly too high (57)."}, "notes": ["The constants are the independent ones, in Voigt's notation, with x along a and y in the plane of a and b.", "The first three moduli are a polycrystal's, as Hill's means of Reuss's and Voigt's bounds, and they give the sound speeds and the Debye temperature. The hydrostatic bulk modulus is a single crystal's, in the limit of zero pressure. The minimum conductivity is Cahill's estimate of what vibrations alone would carry in the same solid fully disordered, at high temperature, and isn't the crystal's.", "An elastically stable crystal can still have unstable vibrations.", "The values leave out spin–orbit coupling.", "The remaining notes are on the crystal's structure and ground state.", "r²SCAN puts Cu's and Ag's filled d levels too high, so such a compound's gap is typically 0.8 to 1.5 eV too narrow, and can close."], "caution": "Some of these results are doubtful; see the notes after them.", "values": {"bulk_modulus_GPa": 131, "shear_modulus_GPa": 54.6, "young_modulus_GPa": 144, "poisson_ratio": 0.32, "elastically_stable": true, "elastic_constants_GPa": {"C11": 193, "C12": 57.7, "C13": 81.4, "C33": 440, "C44": 27.0, "C14": -1.1}, "density_g_per_cm3": 5.34, "hydrostatic_bulk_modulus_GPa": 121, "bulk_modulus_bounds_GPa": [121, 141], "shear_modulus_bounds_GPa": [44.5, 64.8], "universal_anisotropy_index": 2.5, "bulk_over_shear_modulus": 2.39, "young_moduli_along_x_y_z_GPa": [168, 168, 388], "linear_compressibilities_along_x_y_z_per_TPa": [3.69, 3.69, 0.91], "longitudinal_sound_speed_km_per_s": 6.17, "transverse_sound_speed_km_per_s": 3.2, "mean_sound_speed_km_per_s": 3.58, "debye_temperature_K": 468, "minimum_lattice_thermal_conductivity_W_per_m_K": 1.3}, "structure": {"cell": {"a": 5.351, "c": 34.383}, "sites": [["Cu", "18e", 0.3482, 0, 0.25], ["Mg", "12c", 0, 0, 0.1671], ["Sb", "6b", 0, 0, 0], ["O", "36f", 0.0012, 0.3203, 0.5299]], "relaxed_in": "r²SCAN", "starting_structure": "a calculated one from the Open Quantum Materials Database"}, "ground_state": {"method": "r²SCAN", "program": "dft", "energy_above_hull_meV_per_atom": 0, "magnetic_order": "none"}, "notes_on_the_results": {"notes": ["The crystal is so anisotropic that its polycrystal's shear modulus, and what follows from that, is only a rough guide."]}, "run_times": {"this_property": ["r²SCAN relaxation in a fixed cell for the elastic constants, 5 runs (24 atoms, 100 k-points): from 10 s (1 step) to 25 s (4 steps) on 16 vCPUs (AMD EPYC), summing to 1.7 min."]}}